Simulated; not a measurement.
{"formula": "Ni2P2O7", "space_group": "C2/m", "property": "lattice thermal conductivity", "of": {"temperature_K": 300}, "method": {"name": "harmonic phonons by finite displacements in r²SCAN+U", "program": "Our DFT code for the forces and phonopy 4.13 for the interpolation, with our own scripts for the force constants and sums", "known_error": "In our tests of r²SCAN, 11 of 136 crystals with a measured structure had an imaginary mode, and in 7 crystals whose lowest mode was at 20i to 73i cm⁻¹, VASP's lay within 9 cm⁻¹ of it."}, "notes": ["Wavevectors q are in the reciprocal axes of the conventional cell. After ≡ comes the shortest equivalent one.", "The remaining notes are on the crystal's structure and ground state.", "A real form can lie above another if it is made at high pressure or temperature. DFT can also misrank two forms, as r²SCAN puts rutile above anatase, and hcp Co above bcc.", "In our tests on oxides of divalent Mn or Ni, the gap in r²SCAN with a U was mostly too narrow, by up to 1.8 eV.", "r²SCAN+U can choose the wrong magnetic order, or give one to a crystal that really has none."], "values": {"conductivity_W_per_m_K": null}, "structure": {"cell": {"a": 6.434, "b": 8.254, "c": 4.472, "beta": 102.87}, "sites": [["Ni", "4g", 0, 0.3135, 0], ["P", "4i", 0.2206, 0, 0.4079], ["O", "2c", 0, 0, 0.5], ["O", "4i", 0.3796, 0, 0.7171], ["O", "8j", 0.2298, 0.154, 0.2234]], "relaxed_in": "r²SCAN+U (U = 2.4 eV on Ni)", "starting_structure": "a calculated one from the Materials Project"}, "ground_state": {"method": "r²SCAN+U", "program": "our DFT code", "energy_above_hull_meV_per_atom": 10, "magnetic_order": "antiferromagnetic"}, "notes_on_the_results": {"notes": ["No conductivity was calculated, since the Boltzmann equation needs every phonon to be real.", "There are imaginary modes at 1 of the 6 wavevectors that were calculated. The lowest calculated mode is 22i cm⁻¹ at q = (1, 0, 1/2) ≡ (0, 1, 1/2). It has 78% of its kinetic energy on O and 15% on Ni. O moves furthest. So the crystal would probably distort at 0 K, unless zero-point motion prevents it. Heat can make such a structure stable, which harmonic phonons can't show.", "The remaining notes are on the crystal's structure and ground state.", "The crystal lies 10 meV per atom above another structure of this formula, a measured one (COD 1007247) in space group P2_1/c."]}, "run_times": {"this_property": ["Our DFT code, r²SCAN+U single point (22 atoms, 48 k-points, spin-polarised): 36 s on 4 vCPUs (AMD EPYC).", "Our DFT code, r²SCAN+U single point, 89 runs (spin-polarised): from 8 s (22 atoms, 48 k-points) to 60 s (44 atoms, 24 k-points) on 16 vCPUs (AMD EPYC), summing to 32 min.", "Our DFT code, PBEsol+U single point, 2 runs (22 atoms, spin-polarised): 9 s (40 k-points) and 22 s (180 k-points) on 4 vCPUs (AMD EPYC 9R45).", "Our DFT code, PBEsol+U relaxation (22 atoms, 40 k-points, spin-polarised, 5 steps): 26 s on 4 vCPUs (Intel Xeon 6975P-C).", "Our DFT code, PBEsol+U single point with band energies, 3 runs (22 atoms, 180 k-points, spin-polarised): from 53 s (bands at 54 k-points) to 82 s (bands at 102 k-points) on 4 vCPUs, summing to 3.4 min.", "Our DFT code, PBEsol+U DFPT permittivity and Born charges with their ground state (22 atoms, 40 k-points, 48-point k-mesh for the field's response in a reduced basis, spin-polarised): 2.7 min on 16 vCPUs (Intel Xeon 6975P-C).", "phonopy, phonon spectrum and thermal properties from given force constants (11 atoms): 4 s on 4 vCPUs (AMD EPYC).", "phonopy, phonon density of states from given force constants (11 atoms): 2 s on 4 vCPUs (AMD EPYC).", "Together these used 9.6 vCPU-hours."]}}